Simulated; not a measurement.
{"material": "amorphous La₀.₅Ti₀.₅O₁.₀₇N₀.₄₆ on monolayer MoS₂", "family": "amorphous insulators on monolayer channels", "design": {"channel": "MoS2", "host": "La", "guest": "Ti", "share": 0.5, "nitrogen": 0.3}, "what": "one periodic stack of amorphous La₀.₅Ti₀.₅O₁.₀₇N₀.₄₆ and monolayer MoS₂, with two interfaces", "formula": "La22Mo12Ti22H8N22O48S24", "method": "A stack is periodic, with one perfect trigonal prismatic sheet of 12 formula units between the two faces of a film of the insulator. The film was melted and quenched alone by the learned potential PET-MAD, with every mass set to 25 u, and four hydrogens on each face, which extra anions balance (two H₂O in an oxide). Restraints kept it within 21 Å, the anions apart, and each hydrogen on an anion near its face. That potential, with D3's dispersion, laid the sheet on the film and set the stack's height. Then r²SCAN+rVV10 relaxed its atoms for up to about eight steps at Γ, and r²SCAN at one other k-point lined up the sheet and the film's middle by the potentials at their atoms. The insulator's edges are medians over 6 cells of the glass alone, which PET-MAD quenched and r²SCAN relaxed. They are from PBE0 with 1/ε∞ of exact exchange, in one snapshot of PET-MAD's zero-point and 300 K vibrations. The sheet is cut from the 2H crystal, as r²SCAN+rVV10 relaxes that. Its edges are the free sheet's in HSE06, each moved as spin–orbit coupling moves r²SCAN's. The code is our DFT code, but for the crystal, the spin–orbit shifts and the glass's ε∞, which are VASP's.", "check_against_measurements": {"summary": "This method failed its check, against 20 barriers for holes by photoemission on MoS₂ and WS₂ of one or more layers. A change of insulator was 1.31 eV off (root mean square), where 0.5 was allowed and predicting no change gives 1.28. The values were 1.0 eV off, and the worst, one each of TiO₂ and ZnO, 2.5 eV. Three changes of channel on silica were 0.95 eV off, against 0.57. Six conduction edges by internal photoemission were from 0.4 eV too low to 1.4 eV too high. These figures are from before hydrogen was tethered to the anions in the melt. The channel's gap, which the barrier for electrons subtracts, is unchecked, as are the density, the permittivity and the bonds.", "properties": {}}, "caveats": ["The barriers rest on the dipoles of the film's faces, which the potential and the assumed amount of hydrogen set, and the standard errors leave that out. The potential feels no long-range field, and nothing keeps a film unpolarised. So a stack's barriers are for the film's middle, between faces whose own can differ by 2 eV. An insulator that is grown on a sheet may meet it quite differently, and its screening of the sheet's gap isn't included.", "A stack has a gap if r²SCAN gives it over 0.3 eV at its one k-point. The others are averaged in, and the mean is unsound if they are the majority.", "By our own rule, a cell is partly crystallised if its cations' strongest Bragg peak is over half a perfect crystal's. Glassy ones have 0.15 to 0.4 of it, and some lie between.", "The hybrid's gaps of these glasses can miss those of real films by about 2 eV either way. Silica's is 9.9 eV against a measured 8.9 (Afanas'ev and Stesmans, 2000).", "The quick quench leaves defects in some films, such as molecules of water, or silicon with under four anions."], "against_photoemission": "This very pair wasn't compared. In the check's TiO₂ on monolayer MoS₂, the barrier for holes is within 0.1 eV of one group's measured value. In the check's TiO₂ on multilayer MoS₂, the barrier for holes is 2.49 eV above one group's measured value. Those two groups' measurements conflict by about 2.5 eV, once the calculated change with thickness is allowed for. Nitrogen moves the valence edge, and this design may miss by another amount.", "this_stack": {"electron_barrier_ev": 1.972, "hole_barrier_ev": -0.243, "r2scan_gap_at_one_k_point_ev": 0.957}, "mean_of_all_stacks": {"electron_barrier_ev": 2.257, "hole_barrier_ev": -0.528, "percent_with_a_gap": 81.25}, "partly_crystallised": false, "strongest_bragg_peak_of_the_cations": 0.205, "closest_pair_across_without_hydrogen": {"atoms": "S–O", "angstrom": 2.87}, "hydrogens_on_no_anion": 0, "oxygens_with_two_or_more_hydrogens": 0, "quench_ps": 14.7, "structure_from_learned_potential": {"lattice_angstrom": [[11.0, 0.0, 0.0], [-5.5, 9.526, 0.0], [0.0, 0.0, 25.296]], "sites_fractional": [["Mo", 0.1579, 0.6458, 0.0474], ["S", 0.8235, 0.314, 0.9853], ["S", 0.8245, 0.3148, 0.1088], ["Mo", 0.3251, 0.9805, 0.0481], ["S", 0.9918, 0.6474, 0.9862], ["S", 0.9918, 0.6459, 0.1087], ["Mo", 0.1589, 0.1469, 0.0483], ["S", 0.8245, 0.8123, 0.9871], ["S", 0.8246, 0.8145, 0.1089], ["Mo", 0.3239, 0.4784, 0.0482], ["S", 0.9906, 0.1454, 0.987], ["S", 0.9903, 0.1471, 0.1092], ["Mo", 0.4911, 0.8142, 0.0485], ["S", 0.1578, 0.4791, 0.9859], ["S", 0.1553, 0.4761, 0.1071], ["Mo", 0.4911, 0.3133, 0.0484], ["S", 0.1585, 0.9805, 0.9866], ["S", 0.1597, 0.9811, 0.1098], ["Mo", 0.6569, 0.6467, 0.0491], ["S", 0.3256, 0.3135, 0.9868], ["S", 0.3251, 0.3135, 0.1101], ["Mo", 0.8235, 0.9804, 0.0476], ["S", 0.4909, 0.6466, 0.9883], ["S", 0.4893, 0.647, 0.1107], ["Mo", 0.658, 0.1483, 0.0474], ["S", 0.3252, 0.8135, 0.9863], ["S", 0.3242, 0.8133, 0.1094], ["Mo", 0.8247, 0.4801, 0.0474], ["S", 0.49, 0.1469, 0.9865], ["S", 0.4921, 0.1474, 0.1091], ["Mo", 0.9931, 0.814, 0.0482], ["S", 0.657, 0.4822, 0.9873], ["S", 0.6591, 0.4807, 0.1096], ["Mo", 0.9886, 0.3125, 0.047], ["S", 0.6569, 0.9801, 0.9862], ["S", 0.6585, 0.9822, 0.1091], ["N", 0.6302, 0.3367, 0.8652], ["Ti", 0.7953, 0.6215, 0.7419], ["La", 0.9704, 0.5467, 0.6564], ["Ti", 0.7343, 0.8467, 0.7519], ["O", 0.6234, 0.0434, 0.6855], ["O", 0.3982, 0.2461, 0.7192], ["O", 0.0692, 0.3899, 0.8192], ["La", 0.608, 0.5446, 0.8561], ["N", 0.4662, 0.1151, 0.2473], ["O", 0.3651, 0.5328, 0.8844], ["O", 0.9719, 0.1505, 0.3841], ["Ti", 0.9846, 0.7874, 0.5729], ["Ti", 0.641, 0.2912, 0.27], ["N", 0.3186, 0.5287, 0.7728], ["O", 0.1333, 0.2201, 0.4995], ["La", 0.1328, 0.7937, 0.7868], ["Ti", 0.305, 0.3873, 0.479], ["N", 0.6599, 0.4618, 0.2528], ["O", 0.9206, 0.345, 0.7281], ["O", 0.5458, 0.5437, 0.3577], ["Ti", 0.3678, 0.977, 0.5431], ["O", 0.1753, 0.6657, 0.85], ["O", 0.0238, 0.7697, 0.5054], ["N", 0.1538, 0.2684, 0.7234], ["N", 0.325, 0.8804, 0.711], ["Ti", 0.1304, 0.4191, 0.7452], ["O", 0.9891, 0.4741, 0.5131], ["La", 0.8649, 0.162, 0.6699], ["O", 0.8472, 0.1241, 0.5234], ["O", 0.1527, 0.2237, 0.8766], ["Ti", 0.1062, 0.6585, 0.4944], ["La", 0.4229, 0.7381, 0.2564], ["Ti", 0.4461, 0.7128, 0.5284], ["O", 0.1659, 0.5485, 0.6892], ["O", 0.1592, 0.0195, 0.7912], ["O", 0.8078, 0.3135, 0.6245], ["O", 0.8963, 0.0208, 0.7397], ["La", 0.5878, 0.2438, 0.6747], ["O", 0.5943, 0.5192, 0.7646], ["O", 0.2383, 0.4667, 0.4318], ["O", 0.3814, 0.3519, 0.8198], ["Ti", 0.091, 0.0816, 0.739], ["N", 0.5704, 0.8146, 0.4739], ["Ti", 0.88, 0.8297, 0.3551], ["La", 0.6172, 0.5927, 0.6157], ["O", 0.0755, 0.6357, 0.3102], ["N", 0.2998, 0.763, 0.5123], ["O", 0.9821, 0.7284, 0.7136], ["Ti", 0.9701, 0.589, 0.3663], ["O", 0.5116, 0.7487, 0.5966], ["La", 0.8213, 0.3375, 0.8136], ["N", 0.1049, 0.688, 0.4213], ["N", 0.5863, 0.206, 0.3391], ["N", 0.1295, 0.7856, 0.6089], ["O", 0.4039, 0.3568, 0.4307], ["O", 0.9475, 0.9347, 0.5666], ["O", 0.6374, 0.9756, 0.2375], ["N", 0.306, 0.0597, 0.4996], ["La", 0.3529, 0.766, 0.4016], ["Ti", 0.6655, 0.0174, 0.4884], ["La", 0.1291, 0.9482, 0.4382], ["N", 0.4386, 0.5314, 0.5197], ["N", 0.9578, 0.1378, 0.2758], ["Ti", 0.3439, 0.4591, 0.3647], ["O", 0.3876, 0.9343, 0.815], ["La", 0.4254, 0.7544, 0.8496], ["Ti", 0.2475, 0.3968, 0.8423], ["N", 0.1735, 0.5951, 0.2232], ["La", 0.7333, 0.3564, 0.5452], ["O", 0.7951, 0.7604, 0.7957], ["N", 0.7097, 0.1256, 0.4296], ["Ti", 0.5077, 0.9763, 0.7482], ["O", 0.1377, 0.0259, 0.6765], ["O", 0.7619, 0.8763, 0.3254], ["La", 0.2924, 0.2564, 0.6329], ["O", 0.6001, 0.1727, 0.7694], ["La", 0.8204, 0.9302, 0.2272], ["N", 0.3248, 0.6013, 0.3346], ["La", 0.9676, 0.3027, 0.4457], ["La", 0.4032, 0.697, 0.6838], ["La", 0.7522, 0.0973, 0.336], ["O", 0.6164, 0.6975, 0.2488], ["Ti", 0.2307, 0.9241, 0.6591], ["La", 0.4141, 0.1627, 0.8211], ["La", 0.0848, 0.4156, 0.2867], ["O", 0.8641, 0.8124, 0.4256], ["O", 0.8383, 0.6124, 0.5852], ["N", 0.4175, 0.4841, 0.6706], ["Ti", 0.0723, 0.14, 0.3278], ["O", 0.3679, 0.0585, 0.6164], ["O", 0.635, 0.7722, 0.8826], ["O", 0.8632, 0.5574, 0.7951], ["O", 0.0553, 0.2114, 0.6075], ["O", 0.7422, 0.4927, 0.6882], ["O", 0.33, 0.0006, 0.3854], ["O", 0.5495, 0.3569, 0.5993], ["O", 0.6839, 0.4351, 0.4679], ["O", 0.8237, 0.333, 0.262], ["O", 0.0661, 0.9655, 0.3442], ["N", 0.8387, 0.6501, 0.3309], ["O", 0.7144, 0.7447, 0.694], ["O", 0.4748, 0.909, 0.326], ["La", 0.5196, 0.2009, 0.4362], ["Ti", 0.9959, 0.114, 0.5485], ["Ti", 0.4266, 0.0465, 0.3193], ["O", 0.9697, 0.8242, 0.2205], ["N", 0.5585, 0.0849, 0.5228], ["La", 0.64, 0.6081, 0.4466], ["Ti", 0.6537, 0.5902, 0.2957], ["N", 0.2325, 0.3153, 0.3215], ["N", 0.5621, 0.8443, 0.7658], ["O", 0.9317, 0.4079, 0.3709], ["Ti", 0.4078, 0.4226, 0.7407], ["La", 0.9338, 0.5958, 0.2351], ["H", 0.4131, 0.1191, 0.215], ["H", 0.0492, 0.879, 0.1975], ["H", 0.5945, 0.0321, 0.2286], ["H", 0.1832, 0.5718, 0.185], ["H", 0.73, 0.8522, 0.8824], ["H", 0.0747, 0.1853, 0.9007], ["H", 0.1281, 0.5635, 0.8469], ["H", 0.633, 0.3132, 0.9041]]}, "structure_after_r2scan": {"lattice_angstrom": [[11.0, 0.0, 0.0], [-5.5, 9.526, 0.0], [0.0, 0.0, 25.296]], "sites_fractional": [["Mo", 0.1518, 0.5844, 0.0469], ["S", 0.8177, 0.2524, 0.9851], ["S", 0.8176, 0.2518, 0.1093], ["Mo", 0.3187, 0.9181, 0.0465], ["S", 0.9843, 0.5843, 0.9851], ["S", 0.9852, 0.5857, 0.1088], ["Mo", 0.1515, 0.0848, 0.0467], ["S", 0.8174, 0.7501, 0.9851], ["S", 0.8173, 0.7511, 0.1088], ["Mo", 0.3173, 0.4171, 0.0469], ["S", 0.9845, 0.0849, 0.985], ["S", 0.9846, 0.0844, 0.1089], ["Mo", 0.4849, 0.7507, 0.0462], ["S", 0.1497, 0.4163, 0.9853], ["S", 0.1507, 0.4165, 0.1084], ["Mo", 0.4844, 0.2516, 0.0477], ["S", 0.1513, 0.9181, 0.9848], ["S", 0.1526, 0.9183, 0.1084], ["Mo", 0.6504, 0.5844, 0.0481], ["S", 0.319, 0.2514, 0.985], ["S", 0.3172, 0.2509, 0.1091], ["Mo", 0.8182, 0.918, 0.0466], ["S", 0.4849, 0.5827, 0.9857], ["S", 0.4828, 0.5843, 0.1092], ["Mo", 0.6514, 0.0857, 0.0473], ["S", 0.3184, 0.751, 0.9845], ["S", 0.3198, 0.7522, 0.1082], ["Mo", 0.8176, 0.4186, 0.0473], ["S", 0.4851, 0.0861, 0.9851], ["S", 0.4841, 0.0839, 0.109], ["Mo", 0.9848, 0.7517, 0.047], ["S", 0.6507, 0.4195, 0.9865], ["S", 0.6511, 0.4178, 0.1099], ["Mo", 0.9836, 0.2509, 0.0471], ["S", 0.652, 0.9201, 0.9853], ["S", 0.6512, 0.9173, 0.108], ["N", 0.6451, 0.3453, 0.8691], ["Ti", 0.8033, 0.6462, 0.7399], ["La", 0.9803, 0.5655, 0.6571], ["Ti", 0.7468, 0.8707, 0.7521], ["O", 0.633, 0.0611, 0.6864], ["O", 0.4106, 0.271, 0.7259], ["O", 0.0684, 0.3919, 0.8192], ["La", 0.6506, 0.5638, 0.8549], ["N", 0.4556, 0.149, 0.2492], ["O", 0.3192, 0.546, 0.8932], ["O", 0.9483, 0.139, 0.3847], ["Ti", 0.9953, 0.808, 0.5722], ["Ti", 0.6327, 0.3271, 0.2713], ["N", 0.3243, 0.5471, 0.7795], ["O", 0.1358, 0.2371, 0.4952], ["La", 0.1414, 0.8186, 0.7882], ["Ti", 0.3121, 0.4085, 0.4788], ["N", 0.6626, 0.5036, 0.2525], ["O", 0.9341, 0.3683, 0.7263], ["O", 0.5382, 0.5629, 0.3541], ["Ti", 0.3677, 0.9918, 0.5457], ["O", 0.1701, 0.6848, 0.8517], ["O", 0.0232, 0.7805, 0.5041], ["N", 0.1705, 0.2924, 0.7249], ["N", 0.3349, 0.9053, 0.7128], ["Ti", 0.1396, 0.4385, 0.7476], ["O", 0.9908, 0.4852, 0.5106], ["La", 0.8727, 0.1819, 0.6683], ["O", 0.8532, 0.1435, 0.5228], ["O", 0.1502, 0.2375, 0.8844], ["Ti", 0.1075, 0.6712, 0.4926], ["La", 0.4009, 0.763, 0.2549], ["Ti", 0.4503, 0.7305, 0.528], ["O", 0.1781, 0.5752, 0.6937], ["O", 0.1648, 0.0444, 0.7945], ["O", 0.8142, 0.333, 0.6252], ["O", 0.9056, 0.0472, 0.7397], ["La", 0.5937, 0.26, 0.6743], ["O", 0.605, 0.5482, 0.7663], ["O", 0.2488, 0.4951, 0.4324], ["O", 0.4038, 0.3871, 0.8306], ["Ti", 0.0987, 0.1041, 0.7402], ["N", 0.5723, 0.8348, 0.4727], ["Ti", 0.8896, 0.8342, 0.3526], ["La", 0.6239, 0.6109, 0.6142], ["O", 0.0771, 0.6513, 0.3062], ["N", 0.2995, 0.7743, 0.5118], ["O", 0.9929, 0.7461, 0.7155], ["Ti", 0.9748, 0.598, 0.3645], ["O", 0.5188, 0.7681, 0.5963], ["La", 0.8315, 0.3602, 0.8105], ["N", 0.1085, 0.7021, 0.4191], ["N", 0.5827, 0.2348, 0.3403], ["N", 0.1435, 0.8101, 0.6081], ["O", 0.4123, 0.3805, 0.4305], ["O", 0.9632, 0.9586, 0.5636], ["O", 0.6233, 0.0001, 0.2314], ["N", 0.3047, 0.0731, 0.5022], ["La", 0.3592, 0.7932, 0.4034], ["Ti", 0.6694, 0.0379, 0.4888], ["La", 0.1271, 0.9692, 0.4403], ["N", 0.4433, 0.5494, 0.5213], ["N", 0.9419, 0.1481, 0.2759], ["Ti", 0.3362, 0.4823, 0.3639], ["O", 0.3978, 0.9549, 0.8162], ["La", 0.4222, 0.7576, 0.8464], ["Ti", 0.249, 0.4118, 0.8469], ["N", 0.1581, 0.6063, 0.2152], ["La", 0.7439, 0.3749, 0.5446], ["O", 0.8099, 0.7929, 0.798], ["N", 0.7086, 0.15, 0.4308], ["Ti", 0.5171, 0.9962, 0.7501], ["O", 0.1434, 0.0461, 0.6784], ["O", 0.7565, 0.8457, 0.3139], ["La", 0.3006, 0.2794, 0.6354], ["O", 0.6098, 0.1925, 0.769], ["La", 0.7996, 0.9443, 0.225], ["N", 0.3168, 0.6204, 0.3318], ["La", 0.9762, 0.3174, 0.443], ["La", 0.4125, 0.7207, 0.6827], ["La", 0.7432, 0.1279, 0.3367], ["O", 0.5803, 0.712, 0.2426], ["Ti", 0.2379, 0.9453, 0.6606], ["La", 0.422, 0.1885, 0.8183], ["La", 0.0753, 0.4255, 0.2827], ["O", 0.867, 0.8313, 0.4231], ["O", 0.8492, 0.6348, 0.5877], ["N", 0.4304, 0.5081, 0.6742], ["Ti", 0.0564, 0.1464, 0.3287], ["O", 0.3737, 0.0825, 0.6187], ["O", 0.6261, 0.7618, 0.8865], ["O", 0.8573, 0.58, 0.8003], ["O", 0.0666, 0.2339, 0.6061], ["O", 0.7529, 0.5078, 0.6918], ["O", 0.3296, 0.0221, 0.388], ["O", 0.555, 0.3778, 0.601], ["O", 0.688, 0.4546, 0.4696], ["O", 0.8097, 0.3579, 0.2598], ["O", 0.0717, 0.9807, 0.3411], ["N", 0.8396, 0.6502, 0.3359], ["O", 0.7341, 0.7637, 0.6956], ["O", 0.478, 0.9428, 0.3263], ["La", 0.5186, 0.2187, 0.4402], ["Ti", 0.0047, 0.1362, 0.5469], ["Ti", 0.4222, 0.0767, 0.322], ["O", 0.964, 0.852, 0.2197], ["N", 0.5587, 0.0973, 0.5255], ["La", 0.6454, 0.6241, 0.4435], ["Ti", 0.6453, 0.6333, 0.2942], ["N", 0.21, 0.3277, 0.3267], ["N", 0.5716, 0.8623, 0.7665], ["O", 0.937, 0.4127, 0.3656], ["Ti", 0.4185, 0.4478, 0.744], ["La", 0.9269, 0.6186, 0.2363], ["H", 0.403, 0.1537, 0.2169], ["H", 0.0618, 0.9233, 0.2226], ["H", 0.5818, 0.0602, 0.2282], ["H", 0.1633, 0.5657, 0.1793], ["H", 0.7155, 0.8426, 0.8778], ["H", 0.0597, 0.1637, 0.8732], ["H", 0.1277, 0.5845, 0.8572], ["H", 0.6503, 0.2857, 0.8993]]}, "definitions": "The barrier for holes is the channel's valence edge less the insulator's, and that for electrons is the insulator's conduction edge less the channel's. By our own rule, the glass's valence edge passes over one filled level for every 20 anions, which in oxides usually puts it 0.2 to 0.7 eV under the highest, and with nitrogen can put it further. Its conduction edge passes over up to as many empty levels that are spread over fewer than ten atoms.", "run_times": ["r²SCAN and HSE06 on the channel in our DFT code, 2 runs (3 to 12 atoms): 8 to 30 s each on 16 vCPUs (AMD EPYC, Intel Xeon).", "melt, quench and vibrations of the glass with PET-MAD, 6 runs (101 atoms): 1,423 to 3,233 s each on 4 vCPUs (AMD EPYC).", "r²SCAN relaxation of the glass in our DFT code, 6 runs (101 atoms): 284 to 689 s each on 16 vCPUs (AMD EPYC, Intel Xeon).", "levels of the glass in our DFT code, once with HSE06 and twice with dielectric-dependent PBE0, 6 runs (101 atoms): 313 to 1,144 s each on 16 vCPUs (AMD EPYC, Intel Xeon).", "melt and quench of the film with PET-MAD, 16 runs (122 atoms): 1,397 to 2,246 s each on 4 vCPUs (AMD EPYC).", "relaxation of the sheet on the film with PET-MAD and D3, 16 runs (158 atoms): 361 to 714 s each on 4 vCPUs (AMD EPYC).", "r²SCAN+rVV10 relaxation of the stack in our DFT code, 16 runs (158 atoms): 100 to 171 s each on 16 vCPUs (AMD EPYC, Intel Xeon)."]}